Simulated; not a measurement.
{"formula": "Y3Cu2", "space_group": "Cmmm", "property": "Bader charges", "method": {"name": "r²SCAN, with Bader's analysis of the density", "program": "our DFT code", "known_error": "In our tests on over 100 crystals, our DFT code's and VASP's mean charges of an element differed by 0.01 e in the median, and by about 0.3 e at most, in perchlorates, where our DFT code's match a calculation with all the electrons."}, "notes": ["Sites are numbered by element in the order of the structure's list, and are given only where an element's atoms differ by 0.05 e or more.", "A Bader charge is not an oxidation state: in a salt it's usually smaller, and in an alloy it also counts how the atoms share the space.", "Our own script averages the atoms' charges, and gives any maximum of the density on a bond between two like atoms of a non-metal or metalloid to those atoms.", "Electrons between the atoms, as in an electride, count as an atom's unless the density has a maximum there."], "caution": "The crystal's structure or ground state is in some doubt; see the notes after the results.", "structure": {"cell": {"a": 4.478, "b": 14.12, "c": 3.825}, "sites": [["Y", "2a", 0, 0, 0], ["Y", "4j", 0, 0.3521, 0.5], ["Cu", "4i", 0, 0.2036, 0]], "relaxed_in": "r²SCAN", "starting_structure": "a calculated one from the Alexandria database"}, "values": {"mean_charges_e": {"Y": 0.99, "Cu": -1.49}, "charges_of_unlike_sites_e": {"Y1": 0.5, "Y2": 1.24}, "mean_basin_volumes_Å3": {"Y": 23.8, "Cu": 24.8}}, "ground_state": {"method": "r²SCAN", "program": "our DFT code", "energy_above_hull_meV_per_atom": 36, "magnetic_order": "none"}, "notes_on_the_results": {"notes": ["The remaining notes are on the crystal's structure and ground state.", "Learned potentials relaxed some other structures of this formula and put them higher, and DFT didn't calculate them, so one may still be lower."]}, "run_times": {"this_property": ["Our DFT code, r²SCAN single point with Bader charges (5 atoms, 756 k-points): 21 s on 4 vCPUs (AMD EPYC)."]}}